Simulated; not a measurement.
{"material": "amorphous SrO on InAs", "family": "amorphous insulators on silicon, germanium and other cubic channels", "design": {"channel": "InAs", "host": "Sr", "guest": null, "share": 0.1, "nitrogen": 0}, "what": "one periodic stack of amorphous SrO and InAs(001), with two interfaces", "formula": "In48Sr75As40O87", "method": "A stack is periodic, with two abrupt interfaces on InAs(001), and has no native oxide, interlayer, hydrogen or fixed charge. Both of the channel's faces end in In. The insulator has just enough extra anions to take the electrons of the faces' cut bonds. The insulator was melted and quenched between the faces by the learned potential PET-MAD, with every mass set to 25 u, under restraints that keep the channel whole, its back bonds free of anions, the anions apart and the film unpolarised. Then r²SCAN relaxed it for up to about eight steps at one k-point, with the channel's inner planes held, and lined up the two sides by the potentials at their atoms. The insulator's edges are medians over 6 cells of the glass alone, which PET-MAD quenched and r²SCAN relaxed. They are from PBE0 with 1/ε∞ of exact exchange, in one snapshot of PET-MAD's zero-point and 300 K vibrations. The channel's edges are HSE06's at r²SCAN's lattice, with the valence edge raised as spin–orbit coupling raises r²SCAN's. The code is our DFT code, but for the channel's lattice and spin–orbit shift and the glass's ε∞, which are VASP's.", "check_against_measurements": {"summary": "This method failed its check, against internal photoemission from one group on 12 channels and photoemission from seven groups on silicon. Between channels, a change in the insulator's conduction edge over the channel's valence edge was 0.68 eV off (root mean square), where 0.5 was allowed and predicting no change gives 0.70. A change of insulator was 0.69 eV off for electrons, against 0.64, and 0.87 for holes, against 0.92. Without silica, both were about twice as far off as predicting no change. Against internal photoemission, the conduction edges of insulators other than silica lay 0.5 eV too low on silicon, on average, and 0.5 eV too high on germanium. Barriers for holes were 0.7 eV too high on average, and Al₂O₃'s and HfO₂'s on silicon 0.9 to 2.3 eV too high. Nine of the alloy channels weren't compared, SiGe among them. The channel's gap, which the barrier for electrons subtracts, is unchecked, as are the density, the permittivity and the bonds.", "properties": {}}, "caveats": ["The potential feels no long-range field, and it sets where the ions near the interface end up, and so the interface's dipole. Melting eight pairs again in r²SCAN moved their mean barriers by up to 0.7 eV, and the standard errors leave that out.", "A stack has a gap if r²SCAN gives it over 0.3 eV at its one k-point. The others are averaged in, and the mean is unsound if they are the majority.", "By our own rule, a cell is partly crystallised if its cations' strongest Bragg peak is over half a perfect crystal's. Glassy ones have 0.15 to 0.4 of it, and some lie between.", "The hybrid's gaps of these glasses can miss those of real films by about 2 eV either way. Silica's is 9.9 eV against a measured 8.9 (Afanas'ev and Stesmans, 2000)."], "this_stack": {"electron_barrier_ev": 2.521, "hole_barrier_ev": 1.368, "r2scan_gap_at_one_k_point_ev": 1.066}, "mean_of_all_stacks": {"electron_barrier_ev": 2.475, "hole_barrier_ev": 1.414, "percent_with_a_gap": 90.0}, "partly_crystallised": false, "strongest_bragg_peak_of_the_cations": 0.351, "mean_atom_of_the_channel_faces": {"bonds_to_insulator_anions": 2.125, "bonds_to_insulator_cations": 0.062, "bonds_along_the_face": 0.0, "share_with_under_four_bonds": 0.0}, "largest_force_left_ev_angstrom": 0.256, "quench_ps": 13.8, "structure_from_learned_potential": {"lattice_angstrom": [[12.219, 0.0, 0.0], [0.0, 12.219, 0.0], [0.0, 0.0, 38.446]], "sites_fractional": [["In", 0.9641, 0.003, 0.4147], ["In", 0.2635, 0.2661, 0.3969], ["In", 0.0137, 0.5081, 0.3979], ["In", 0.2361, 0.7364, 0.3912], ["In", 0.5143, 0.0251, 0.3965], ["In", 0.7536, 0.2271, 0.4133], ["In", 0.484, 0.4884, 0.397], ["In", 0.7707, 0.7657, 0.3984], ["As", 0.1242, 0.374, 0.3577], ["As", 0.3728, 0.1271, 0.3576], ["As", 0.1126, 0.8864, 0.3624], ["As", 0.3821, 0.6275, 0.3565], ["As", 0.6335, 0.3692, 0.3639], ["As", 0.8788, 0.13, 0.363], ["As", 0.6314, 0.882, 0.3593], ["As", 0.8741, 0.6222, 0.3597], ["In", 0.9983, 0.2473, 0.3183], ["In", 0.2441, 0.9946, 0.3189], ["In", 0.0028, 0.7543, 0.3192], ["In", 0.2502, 0.4999, 0.3173], ["In", 0.5057, 0.2556, 0.3191], ["In", 0.7567, 0.007, 0.3188], ["In", 0.5078, 0.7576, 0.3175], ["In", 0.7448, 0.496, 0.3194], ["As", 0.125, 0.125, 0.2781], ["As", 0.375, 0.375, 0.2781], ["As", 0.125, 0.625, 0.2781], ["As", 0.375, 0.875, 0.2781], ["As", 0.625, 0.125, 0.2781], ["As", 0.875, 0.375, 0.2781], ["As", 0.625, 0.625, 0.2781], ["As", 0.875, 0.875, 0.2781], ["In", 0.0, 0.0, 0.2384], ["In", 0.25, 0.25, 0.2384], ["In", 0.0, 0.5, 0.2384], ["In", 0.25, 0.75, 0.2384], ["In", 0.5, 0.0, 0.2384], ["In", 0.75, 0.25, 0.2384], ["In", 0.5, 0.5, 0.2384], ["In", 0.75, 0.75, 0.2384], ["As", 0.125, 0.375, 0.1986], ["As", 0.375, 0.125, 0.1986], ["As", 0.125, 0.875, 0.1986], ["As", 0.375, 0.625, 0.1986], ["As", 0.625, 0.375, 0.1986], ["As", 0.875, 0.125, 0.1986], ["As", 0.625, 0.875, 0.1986], ["As", 0.875, 0.625, 0.1986], ["In", 0.0, 0.25, 0.1589], ["In", 0.25, 0.0, 0.1589], ["In", 0.0, 0.75, 0.1589], ["In", 0.25, 0.5, 0.1589], ["In", 0.5, 0.25, 0.1589], ["In", 0.75, 0.0, 0.1589], ["In", 0.5, 0.75, 0.1589], ["In", 0.75, 0.5, 0.1589], ["As", 0.125, 0.125, 0.1192], ["As", 0.375, 0.375, 0.1192], ["As", 0.125, 0.625, 0.1192], ["As", 0.375, 0.875, 0.1192], ["As", 0.625, 0.125, 0.1192], ["As", 0.875, 0.375, 0.1192], ["As", 0.625, 0.625, 0.1192], ["As", 0.875, 0.875, 0.1192], ["In", 0.9981, 0.0021, 0.0797], ["In", 0.2512, 0.2509, 0.0794], ["In", 0.0052, 0.4969, 0.08], ["In", 0.2475, 0.7528, 0.0796], ["In", 0.4971, 0.0055, 0.0785], ["In", 0.7499, 0.25, 0.0791], ["In", 0.4967, 0.5043, 0.0802], ["In", 0.7466, 0.7563, 0.0786], ["As", 0.1373, 0.3829, 0.0386], ["As", 0.3813, 0.1416, 0.0338], ["As", 0.1267, 0.8809, 0.0397], ["As", 0.3748, 0.6314, 0.0396], ["As", 0.6289, 0.3864, 0.0398], ["As", 0.8844, 0.1363, 0.0388], ["As", 0.6254, 0.8894, 0.0362], ["As", 0.8882, 0.6325, 0.0417], ["In", 0.0305, 0.2472, 0.9994], ["In", 0.2354, 0.0223, 0.9999], ["In", 0.9973, 0.7602, 0.9993], ["In", 0.2633, 0.5036, 0.997], ["In", 0.4823, 0.3112, 0.996], ["In", 0.7837, 0.994, 0.9989], ["In", 0.5176, 0.7383, 0.0007], ["In", 0.7505, 0.5271, 0.004], ["Sr", 0.7198, 0.529, 0.4509], ["O", 0.7791, 0.585, 0.5065], ["Sr", 0.8508, 0.5546, 0.7473], ["O", 0.1399, 0.8761, 0.5528], ["O", 0.3324, 0.8084, 0.8827], ["O", 0.0197, 0.6402, 0.7522], ["Sr", 0.1564, 0.502, 0.7247], ["O", 0.352, 0.6735, 0.7939], ["Sr", 0.724, 0.1916, 0.5064], ["O", 0.6957, 0.1387, 0.6381], ["O", 0.523, 0.1942, 0.5085], ["Sr", 0.264, 0.4097, 0.9115], ["Sr", 0.9264, 0.7967, 0.7812], ["O", 0.2709, 0.2138, 0.5725], ["Sr", 0.5358, 0.0555, 0.9697], ["O", 0.4843, 0.6434, 0.6469], ["Sr", 0.8229, 0.0135, 0.8841], ["Sr", 0.561, 0.6784, 0.7786], ["O", 0.0851, 0.4039, 0.8865], ["Sr", 0.0703, 0.7658, 0.4535], ["Sr", 0.7377, 0.519, 0.8379], ["Sr", 0.3621, 0.4671, 0.7967], ["Sr", 0.4389, 0.6436, 0.8535], ["Sr", 0.0919, 0.0302, 0.8245], ["Sr", 0.2707, 0.0121, 0.579], ["Sr", 0.6409, 0.5611, 0.6773], ["Sr", 0.7751, 0.2832, 0.9527], ["Sr", 0.3642, 0.8805, 0.8132], ["Sr", 0.3122, 0.1959, 0.7391], ["O", 0.0722, 0.9678, 0.4549], ["O", 0.4554, 0.7271, 0.9517], ["O", 0.8575, 0.1184, 0.4464], ["Sr", 0.4898, 0.9721, 0.7243], ["O", 0.9832, 0.4127, 0.7166], ["O", 0.1643, 0.4301, 0.7861], ["Sr", 0.5328, 0.8372, 0.9003], ["O", 0.8832, 0.1757, 0.6973], ["O", 0.8799, 0.8609, 0.4267], ["Sr", 0.4823, 0.5696, 0.5203], ["Sr", 0.4862, 0.7598, 0.445], ["O", 0.3097, 0.4968, 0.8608], ["O", 0.9626, 0.4424, 0.4443], ["O", 0.2865, 0.0149, 0.5094], ["Sr", 0.658, 0.9682, 0.8006], ["O", 0.3657, 0.3836, 0.4187], ["Sr", 0.0433, 0.0089, 0.5181], ["Sr", 0.0267, 0.8804, 0.6028], ["Sr", 0.9706, 0.5323, 0.5003], ["O", 0.6672, 0.3648, 0.6992], ["Sr", 0.1276, 0.5248, 0.8386], ["O", 0.2162, 0.4917, 0.6121], ["Sr", 0.9914, 0.5187, 0.9288], ["O", 0.7701, 0.2758, 0.5601], ["O", 0.0529, 0.2074, 0.5105], ["Sr", 0.8177, 0.7021, 0.6235], ["O", 0.9901, 0.4572, 0.5558], ["O", 0.1329, 0.6173, 0.4151], ["O", 0.7014, 0.7866, 0.5799], ["O", 0.2759, 0.7806, 0.4429], ["O", 0.3368, 0.4228, 0.5118], ["O", 0.7304, 0.8627, 0.9045], ["O", 0.4974, 0.7696, 0.5067], ["Sr", 0.7979, 0.7168, 0.9357], ["Sr", 0.425, 0.5181, 0.6063], ["Sr", 0.6846, 0.1603, 0.7031], ["O", 0.566, 0.4586, 0.5647], ["O", 0.0165, 0.8802, 0.7288], ["Sr", 0.0003, 0.7256, 0.6915], ["Sr", 0.4494, 0.2962, 0.5549], ["O", 0.2823, 0.0653, 0.8385], ["Sr", 0.1839, 0.9444, 0.6985], ["Sr", 0.4578, 0.3471, 0.689], ["O", 0.2579, 0.3362, 0.696], ["O", 0.4771, 0.014, 0.7837], ["Sr", 0.9707, 0.2502, 0.5655], ["O", 0.2046, 0.6731, 0.6926], ["O", 0.7826, 0.4888, 0.9529], ["O", 0.8108, 0.2259, 0.8914], ["O", 0.563, 0.2533, 0.9533], ["O", 0.4672, 0.1496, 0.6983], ["Sr", 0.5057, 0.0757, 0.6382], ["O", 0.0281, 0.0152, 0.8898], ["Sr", 0.448, 0.1611, 0.818], ["Sr", 0.5189, 0.8009, 0.6059], ["O", 0.5231, 0.559, 0.7283], ["Sr", 0.6964, 0.7693, 0.5165], ["O", 0.1021, 0.8293, 0.8147], ["O", 0.033, 0.7414, 0.9467], ["O", 0.9695, 0.3133, 0.955], ["O", 0.5067, 0.5457, 0.4487], ["O", 0.7861, 0.4865, 0.6257], ["O", 0.9583, 0.156, 0.8009], ["O", 0.9054, 0.642, 0.8794], ["Sr", 0.2475, 0.2183, 0.5086], ["Sr", 0.2143, 0.6954, 0.6276], ["Sr", 0.2018, 0.5145, 0.5487], ["O", 0.3294, 0.8657, 0.733], ["Sr", 0.1896, 0.7495, 0.7632], ["O", 0.7193, 0.99, 0.7391], ["O", 0.4711, 0.9833, 0.5828], ["Sr", 0.6609, 0.3174, 0.6118], ["Sr", 0.0398, 0.9578, 0.9483], ["Sr", 0.0079, 0.2316, 0.8999], ["Sr", 0.735, 0.7568, 0.8513], ["Sr", 0.0159, 0.2461, 0.4529], ["O", 0.4437, 0.3015, 0.7729], ["O", 0.1159, 0.1211, 0.9767], ["Sr", 0.7429, 0.9843, 0.5787], ["O", 0.3894, 0.4234, 0.9693], ["O", 0.7647, 0.6663, 0.793], ["O", 0.5589, 0.5181, 0.8128], ["Sr", 0.5622, 0.5469, 0.9389], ["O", 0.4593, 0.3206, 0.6264], ["O", 0.145, 0.6316, 0.4981], ["Sr", 0.2771, 0.784, 0.5211], ["O", 0.8814, 0.8731, 0.98], ["O", 0.7965, 0.6742, 0.6928], ["Sr", 0.6087, 0.1632, 0.8979], ["O", 0.1909, 0.5455, 0.9512], ["O", 0.1333, 0.1153, 0.7293], ["Sr", 0.2688, 0.9966, 0.4476], ["O", 0.8569, 0.9025, 0.833], ["O", 0.3474, 0.652, 0.5652], ["Sr", 0.5108, 0.2828, 0.4546], ["O", 0.2129, 0.2003, 0.443], ["Sr", 0.0107, 0.8056, 0.8687], ["Sr", 0.7137, 0.9668, 0.4519], ["O", 0.0131, 0.2841, 0.6315], ["O", 0.6381, 0.1261, 0.8385], ["Sr", 0.7361, 0.8706, 0.6882], ["O", 0.6172, 0.1302, 0.4235], ["O", 0.1918, 0.9194, 0.6353], ["O", 0.6538, 0.6517, 0.9842], ["Sr", 0.3984, 0.7024, 0.7004], ["O", 0.7037, 0.9804, 0.5139], ["Sr", 0.2455, 0.3055, 0.6262], ["O", 0.7068, 0.3279, 0.4552], ["Sr", 0.8912, 0.0976, 0.6386], ["Sr", 0.0752, 0.2516, 0.6906], ["O", 0.859, 0.8988, 0.6412], ["O", 0.4813, 0.0276, 0.9138], ["O", 0.7261, 0.0799, 0.9569], ["Sr", 0.609, 0.4025, 0.7626], ["O", 0.5517, 0.898, 0.6664], ["O", 0.5531, 0.8145, 0.8304], ["Sr", 0.4899, 0.9943, 0.5154], ["Sr", 0.9982, 0.3294, 0.775], ["Sr", 0.2606, 0.7381, 0.9379], ["O", 0.6861, 0.7427, 0.4442], ["O", 0.0162, 0.6846, 0.6262], ["Sr", 0.2957, 0.9972, 0.8966], ["Sr", 0.2733, 0.5294, 0.4568], ["O", 0.8061, 0.3943, 0.7929], ["O", 0.2388, 0.9294, 0.9555], ["O", 0.9344, 0.0457, 0.5755], ["Sr", 0.7641, 0.4757, 0.5584], ["O", 0.6177, 0.6304, 0.8889], ["Sr", 0.7982, 0.2274, 0.8267], ["Sr", 0.85, 0.3645, 0.6747], ["O", 0.4767, 0.9581, 0.4442], ["Sr", 0.9394, 0.0553, 0.7428], ["Sr", 0.0118, 0.4866, 0.6154]]}, "structure_after_r2scan": {"lattice_angstrom": [[12.219, 0.0, 0.0], [0.0, 12.219, 0.0], [0.0, 0.0, 38.446]], "sites_fractional": [["In", 0.9498, 0.9853, 0.4146], ["In", 0.2542, 0.2476, 0.3957], ["In", 0.0113, 0.4939, 0.3961], ["In", 0.2263, 0.7285, 0.3911], ["In", 0.5041, 0.0105, 0.3956], ["In", 0.7422, 0.2088, 0.4137], ["In", 0.4689, 0.474, 0.3972], ["In", 0.7589, 0.7491, 0.3969], ["As", 0.1245, 0.3651, 0.3554], ["As", 0.3695, 0.1175, 0.3556], ["As", 0.1069, 0.8814, 0.3616], ["As", 0.378, 0.6237, 0.357], ["As", 0.6271, 0.3634, 0.3641], ["As", 0.8756, 0.1244, 0.3633], ["As", 0.6297, 0.8763, 0.3579], ["As", 0.8706, 0.6111, 0.3587], ["In", 0.993, 0.2421, 0.3182], ["In", 0.2386, 0.9885, 0.3185], ["In", 0.9982, 0.7487, 0.3197], ["In", 0.2485, 0.4978, 0.3176], ["In", 0.5022, 0.2517, 0.3195], ["In", 0.7548, 0.0048, 0.3191], ["In", 0.5039, 0.7531, 0.3178], ["In", 0.7382, 0.4893, 0.3195], ["As", 0.125, 0.125, 0.2781], ["As", 0.375, 0.375, 0.2781], ["As", 0.125, 0.625, 0.2781], ["As", 0.375, 0.875, 0.2781], ["As", 0.625, 0.125, 0.2781], ["As", 0.875, 0.375, 0.2781], ["As", 0.625, 0.625, 0.2781], ["As", 0.875, 0.875, 0.2781], ["In", 0.0, 0.0, 0.2384], ["In", 0.25, 0.25, 0.2384], ["In", 0.0, 0.5, 0.2384], ["In", 0.25, 0.75, 0.2384], ["In", 0.5, 0.0, 0.2384], ["In", 0.75, 0.25, 0.2384], ["In", 0.5, 0.5, 0.2384], ["In", 0.75, 0.75, 0.2384], ["As", 0.125, 0.375, 0.1986], ["As", 0.375, 0.125, 0.1986], ["As", 0.125, 0.875, 0.1986], ["As", 0.375, 0.625, 0.1986], ["As", 0.625, 0.375, 0.1986], ["As", 0.875, 0.125, 0.1986], ["As", 0.625, 0.875, 0.1986], ["As", 0.875, 0.625, 0.1986], ["In", 0.0, 0.25, 0.1589], ["In", 0.25, 0.0, 0.1589], ["In", 0.0, 0.75, 0.1589], ["In", 0.25, 0.5, 0.1589], ["In", 0.5, 0.25, 0.1589], ["In", 0.75, 0.0, 0.1589], ["In", 0.5, 0.75, 0.1589], ["In", 0.75, 0.5, 0.1589], ["As", 0.125, 0.125, 0.1192], ["As", 0.375, 0.375, 0.1192], ["As", 0.125, 0.625, 0.1192], ["As", 0.375, 0.875, 0.1192], ["As", 0.625, 0.125, 0.1192], ["As", 0.875, 0.375, 0.1192], ["As", 0.625, 0.625, 0.1192], ["As", 0.875, 0.875, 0.1192], ["In", 0.9977, 0.0022, 0.0796], ["In", 0.2496, 0.2519, 0.0789], ["In", 0.0052, 0.4961, 0.0795], ["In", 0.2475, 0.7537, 0.0789], ["In", 0.494, 0.007, 0.0778], ["In", 0.748, 0.2515, 0.0783], ["In", 0.4973, 0.5029, 0.0788], ["In", 0.746, 0.7537, 0.0788], ["As", 0.1348, 0.3812, 0.0379], ["As", 0.3763, 0.1422, 0.0334], ["As", 0.1223, 0.8804, 0.0391], ["As", 0.3751, 0.6317, 0.0386], ["As", 0.6265, 0.3843, 0.0373], ["As", 0.8788, 0.131, 0.0393], ["As", 0.6201, 0.882, 0.0382], ["As", 0.8817, 0.6269, 0.0413], ["In", 0.0191, 0.2457, 1.0], ["In", 0.2235, 0.0278, 0.9987], ["In", 0.9844, 0.7614, 0.0001], ["In", 0.2641, 0.5015, 0.9965], ["In", 0.4829, 0.304, 0.992], ["In", 0.7687, 0.989, 0.0005], ["In", 0.519, 0.7365, 0.9983], ["In", 0.7463, 0.5277, 0.0002], ["Sr", 0.6982, 0.5139, 0.45], ["O", 0.7659, 0.5639, 0.5044], ["Sr", 0.8419, 0.5308, 0.7459], ["O", 0.1187, 0.8551, 0.5501], ["O", 0.3114, 0.792, 0.8807], ["O", 0.0138, 0.6144, 0.7482], ["Sr", 0.1461, 0.4664, 0.7229], ["O", 0.3518, 0.6493, 0.7921], ["Sr", 0.7137, 0.168, 0.5069], ["O", 0.6824, 0.1138, 0.6359], ["O", 0.514, 0.1713, 0.5083], ["Sr", 0.2635, 0.4053, 0.9131], ["Sr", 0.9294, 0.7702, 0.7766], ["O", 0.2543, 0.183, 0.572], ["Sr", 0.4996, 0.0447, 0.9661], ["O", 0.4667, 0.6136, 0.6455], ["Sr", 0.8572, 0.0151, 0.8658], ["Sr", 0.5551, 0.661, 0.7778], ["O", 0.0801, 0.3934, 0.89], ["Sr", 0.0592, 0.7483, 0.4543], ["Sr", 0.7284, 0.517, 0.836], ["Sr", 0.3531, 0.4459, 0.7969], ["Sr", 0.4246, 0.634, 0.8512], ["Sr", 0.0976, 0.0221, 0.8072], ["Sr", 0.2554, 0.9842, 0.5774], ["Sr", 0.6292, 0.5335, 0.6751], ["Sr", 0.758, 0.2735, 0.9512], ["Sr", 0.3481, 0.8709, 0.8062], ["Sr", 0.311, 0.1562, 0.7425], ["O", 0.0586, 0.9536, 0.4542], ["O", 0.4553, 0.7298, 0.9494], ["O", 0.8416, 0.0958, 0.4454], ["Sr", 0.4813, 0.9428, 0.7215], ["O", 0.9718, 0.378, 0.7169], ["O", 0.1521, 0.4114, 0.7863], ["Sr", 0.5206, 0.8304, 0.894], ["O", 0.8656, 0.144, 0.697], ["O", 0.8677, 0.8421, 0.4255], ["Sr", 0.4539, 0.544, 0.5189], ["Sr", 0.4665, 0.737, 0.4445], ["O", 0.3028, 0.4811, 0.8596], ["O", 0.9949, 0.4216, 0.444], ["O", 0.2787, 0.993, 0.5095], ["Sr", 0.6359, 0.964, 0.7978], ["O", 0.3547, 0.3657, 0.4172], ["Sr", 0.0153, 0.9876, 0.5181], ["Sr", 0.013, 0.8533, 0.6021], ["Sr", 0.9543, 0.5065, 0.5002], ["O", 0.6496, 0.3383, 0.6968], ["Sr", 0.1187, 0.4999, 0.8398], ["O", 0.1987, 0.462, 0.6118], ["Sr", 0.9834, 0.5187, 0.9298], ["O", 0.7556, 0.2613, 0.5586], ["O", 0.0337, 0.1845, 0.5101], ["Sr", 0.8041, 0.6729, 0.6221], ["O", 0.9777, 0.435, 0.5559], ["O", 0.1236, 0.6095, 0.4126], ["O", 0.6835, 0.7488, 0.5778], ["O", 0.2601, 0.7737, 0.4424], ["O", 0.3108, 0.3936, 0.5107], ["O", 0.723, 0.8948, 0.8948], ["O", 0.4771, 0.744, 0.5054], ["Sr", 0.7944, 0.7432, 0.9304], ["Sr", 0.4052, 0.4882, 0.6054], ["Sr", 0.6644, 0.1357, 0.7006], ["O", 0.5438, 0.4354, 0.5623], ["O", 0.9748, 0.8636, 0.7211], ["Sr", 0.9914, 0.6951, 0.6895], ["Sr", 0.4329, 0.2677, 0.5554], ["O", 0.2749, 0.0504, 0.8315], ["Sr", 0.1601, 0.9188, 0.7012], ["Sr", 0.438, 0.3127, 0.6872], ["O", 0.2405, 0.2945, 0.6952], ["O", 0.459, 0.0152, 0.7786], ["Sr", 0.9529, 0.2295, 0.5658], ["O", 0.1986, 0.6415, 0.6924], ["O", 0.7632, 0.4793, 0.9496], ["O", 0.8165, 0.2065, 0.8932], ["O", 0.5451, 0.2386, 0.9477], ["O", 0.4532, 0.1176, 0.6955], ["Sr", 0.4934, 0.0455, 0.6361], ["O", 0.044, 0.9928, 0.8873], ["Sr", 0.4408, 0.1533, 0.8195], ["Sr", 0.505, 0.7696, 0.6057], ["O", 0.5206, 0.545, 0.7272], ["Sr", 0.6755, 0.7425, 0.5156], ["O", 0.117, 0.8197, 0.8049], ["O", 0.0283, 0.7393, 0.949], ["O", 0.9517, 0.3164, 0.9576], ["O", 0.4963, 0.5218, 0.4489], ["O", 0.7727, 0.4579, 0.6246], ["O", 0.9247, 0.137, 0.8067], ["O", 0.9053, 0.6524, 0.8802], ["Sr", 0.2288, 0.1935, 0.5095], ["Sr", 0.2039, 0.6671, 0.6283], ["Sr", 0.181, 0.4924, 0.5493], ["O", 0.3146, 0.8446, 0.7331], ["Sr", 0.1942, 0.7062, 0.7608], ["O", 0.6979, 0.9692, 0.7369], ["O", 0.4555, 0.9513, 0.5813], ["Sr", 0.6468, 0.293, 0.6112], ["Sr", 0.0341, 0.9499, 0.9467], ["Sr", 0.0092, 0.2222, 0.906], ["Sr", 0.7392, 0.7595, 0.8474], ["Sr", 0.0057, 0.2213, 0.4522], ["O", 0.4319, 0.2845, 0.7701], ["O", 0.1048, 0.1244, 0.9735], ["Sr", 0.7304, 0.9473, 0.58], ["O", 0.3904, 0.4239, 0.9687], ["O", 0.7595, 0.6522, 0.7914], ["O", 0.5518, 0.498, 0.8119], ["Sr", 0.5671, 0.5482, 0.9356], ["O", 0.4433, 0.2907, 0.6241], ["O", 0.1287, 0.6084, 0.4966], ["Sr", 0.2608, 0.7608, 0.5205], ["O", 0.8712, 0.8744, 0.9788], ["O", 0.7886, 0.6467, 0.689], ["Sr", 0.6313, 0.1014, 0.8987], ["O", 0.1886, 0.5441, 0.9512], ["O", 0.1117, 0.0889, 0.7421], ["Sr", 0.2584, 0.9794, 0.4483], ["O", 0.8817, 0.877, 0.8259], ["O", 0.3261, 0.6266, 0.5648], ["Sr", 0.4987, 0.2692, 0.456], ["O", 0.2027, 0.184, 0.4419], ["Sr", 0.0363, 0.7983, 0.8615], ["Sr", 0.6968, 0.9454, 0.4514], ["O", 0.9998, 0.2551, 0.6332], ["O", 0.633, 0.119, 0.8363], ["Sr", 0.7353, 0.8447, 0.6876], ["O", 0.6023, 0.118, 0.4227], ["O", 0.1725, 0.8886, 0.6373], ["O", 0.6592, 0.6599, 0.9804], ["Sr", 0.3928, 0.6796, 0.6987], ["O", 0.6915, 0.9521, 0.5129], ["Sr", 0.2221, 0.2745, 0.626], ["O", 0.701, 0.3113, 0.4549], ["Sr", 0.877, 0.0707, 0.6376], ["Sr", 0.0604, 0.2113, 0.6942], ["O", 0.8343, 0.8723, 0.6342], ["O", 0.4622, 0.0133, 0.9086], ["O", 0.694, 0.0727, 0.9623], ["Sr", 0.5971, 0.3855, 0.7604], ["O", 0.5454, 0.8674, 0.6645], ["O", 0.5422, 0.8074, 0.8257], ["Sr", 0.4785, 0.9703, 0.5161], ["Sr", 0.9882, 0.3028, 0.7763], ["Sr", 0.2563, 0.7378, 0.9394], ["O", 0.6686, 0.7217, 0.441], ["O", 0.0047, 0.6583, 0.6249], ["Sr", 0.2738, 0.9857, 0.8907], ["Sr", 0.2306, 0.4848, 0.4565], ["O", 0.8018, 0.3888, 0.7915], ["O", 0.2386, 0.9347, 0.9547], ["O", 0.9174, 0.0239, 0.5742], ["Sr", 0.742, 0.4587, 0.5579], ["O", 0.6167, 0.6395, 0.8857], ["Sr", 0.7804, 0.2389, 0.831], ["Sr", 0.8379, 0.3332, 0.6746], ["O", 0.4678, 0.9366, 0.4419], ["Sr", 0.8993, 0.0298, 0.7456], ["Sr", 0.9946, 0.4597, 0.6162]]}, "definitions": "The barrier for holes is the channel's valence edge less the insulator's, and that for electrons is the insulator's conduction edge less the channel's. By our own rule, the glass's valence edge passes over one filled level for every 20 anions, which in oxides usually puts it 0.2 to 0.7 eV under the highest, and with nitrogen can put it further. Its conduction edge passes over up to as many empty levels that are spread over fewer than ten atoms.", "run_times": ["r²SCAN and HSE06 on the channel's crystal in our DFT code (8 atoms): 52 s on 16 vCPUs (AMD EPYC).", "melt, quench and vibrations of the glass with PET-MAD, 6 runs (100 atoms): 852 to 1,405 s each on 4 vCPUs (AMD EPYC, Intel Xeon).", "r²SCAN relaxation of the glass in our DFT code, 6 runs (100 atoms): 129 to 1,080 s each on 16 vCPUs (AMD EPYC, Intel Xeon).", "levels of the glass in our DFT code, once with HSE06 and twice with dielectric-dependent PBE0, 6 runs (100 atoms): 289 to 394 s each on 16 vCPUs (AMD EPYC, Intel Xeon).", "melt and quench of the insulator on the channel with PET-MAD, 10 runs (250 atoms): 715 to 1,162 s each on 16 vCPUs (AMD EPYC, Intel Xeon).", "r²SCAN relaxation of the stack in our DFT code, 10 runs (250 atoms): 519 to 1,511 s each on 16 vCPUs (Intel Xeon)."]}